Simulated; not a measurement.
{"formula": "Cu6Zn3As4S12", "space_group": "R3", "property": "point defect", "of": {"defect": "As on Zn's site"}, "method": {"name": "HSE06 supercell at one k-point, with the atoms held where r²SCAN left them after a search in PBEsol, and corrected for its size", "program": "VASP 6.6.1, with our DFT code for the band gap and the permittivities, and pydefect 0.10.1 for the correction", "known_error": "This sort of defect wasn't checked systematically, but donors' levels deeper than 0.1 eV were 0.3 eV from measured ones on average, and anion vacancies' 0.5 eV."}, "notes": ["Charges from +3 to −1 were calculated, in a supercell of 50 atoms whose images lie 9.9 Å apart. There, at one mean-value k-point, away from Γ, VASP relaxed 19 defect structures with PBEsol, and then, with r²SCAN, the best at each charge that the defect held. A relaxation stops, often at its first step in the second functional, once it is predicted to gain under 4 meV more in the first or 8 meV in the second, and that gain is counted. One that runs out of steps may have up to 50 meV left. The size correction (after Kumagai and Oba) uses a static permittivity of 12.1 to 12.3 by axis.", "Only the nearest neighbours are listed, so longer bonds may be left out.", "The remaining notes are on the crystal's structure and ground state.", "r²SCAN puts Cu's and Ag's filled d levels too high, so such a compound's gap is typically 0.6 to 1.1 eV too narrow, and can close."], "structure": {"cell": {"a": 13.43, "c": 9.141}, "sites": [["Cu", "9b", 0.037, 0.592, 0], ["Cu", "9b", 0.0526, 0.1674, 0.6776], ["Zn", "9b", 0.1067, 0.3584, 0.9963], ["As", "3a", 0, 0, 0.3121], ["As", "9b", 0.1629, 0.1168, 0.9969], ["S", "9b", 0.0311, 0.5977, 0.7501], ["S", "9b", 0.0453, 0.1694, 0.4274], ["S", "9b", 0.1052, 0.3551, 0.7393], ["S", "9b", 0.1921, 0.1317, 0.7541]], "relaxed_in": "r²SCAN", "starting_structure": "a calculated one from the Materials Cloud three-dimensional crystals database, as copied in the data set Massive Atomic Diversity"}, "values": {"host_band_gap_eV": 1.64, "stable_charges": [1, -1], "further_charges_may_be_stable": true, "transition_levels": [{"charges": "+1/-1", "above_valence_band_eV": 0.63, "below_conduction_band_eV": 1.01}]}, "ground_state": {"method": "r²SCAN", "program": "our DFT code", "energy_above_hull_meV_per_atom": 32, "magnetic_order": "none"}, "notes_on_the_results": {"notes": ["VASP then ran HSE06 on three of the defect's structures and on the perfect cell, with the atoms held. Those are the states that were stable in r²SCAN or might become so, and the hybrid hasn't tested any other charge. The valence-band top is the perfect cell's highest level, moved by r²SCAN's step from its k-point to the true top, and the gap of 1.6 eV is HSE06's by our DFT code.", "As the Fermi level rises through the gap, the defect's charge goes from +1 to −1. (+1/−1) lies 0.63 eV above the valence-band top and 1.01 eV below the conduction-band bottom. It takes more than one electron at once, but there the charge 0 lies 0.01 eV higher, so near that a negative U isn't shown.", "Counting from the valence-band top, the study from r²SCAN's energies, in the same gap, has (+1/−1) at 0.64 eV.", "At a charge of +1, it has 4 S at 2.31 to 2.63 Å, where Zn had 4 S at 2.32 to 2.37 Å. At a charge of −1, it has 3 S at 2.33 to 2.65 Å and 1 As at 2.58 Å, where Zn had 4 S at 2.32 to 2.37 Å (of which 1 S is now 3.17 Å away), and lies 0.7 Å off the site."]}, "run_times": {"this_property": ["Our DFT code, r²SCAN single point (25 atoms, 3×3×3 k-mesh): 21 s on 4 vCPUs (AMD EPYC).", "Our DFT code, HSE06 single point with band energies (25 atoms, 28 k-points, bands at 2 k-points): 4.5 min on 16 vCPUs (AMD EPYC).", "Our DFT code, r²SCAN single point with band energies (25 atoms, 54 k-points, bands at 4 k-points): 17 s on 16 vCPUs (AMD EPYC).", "Our DFT code, r²SCAN DFPT Γ-point phonons, permittivity and Born charges with their ground state (25 atoms, 4×4×4 k-mesh, further k-points of its own for the field's response): 6.5 min on 16 vCPUs (AMD EPYC).", "pydefect, finite-size charge corrections, 20 runs: 2 to 3 s each on 4 vCPUs (AMD EPYC), summing to 44 s.", "Its runs, timed or not, include those on the perfect crystal, and the semilocal search for the defect's structures."]}}